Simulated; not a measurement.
{"formula": "MnCrTeO6", "space_group": "C2/c", "property": "magnetic ground state among collinear orders", "method": {"name": "r²SCAN+U (U = 1.7 eV on Mn and 1 eV on Cr)", "program": "dft", "known_error": "On oxides and halides with a U in our tests, it told rightly whether a magnet has a net moment or is an antiferromagnet in 158 of 184, missed measured ordered moments by 0.3 μB on average, and gave an order to 10 of 11 that really have none. Its competing phases and elements may have used any of our builds. Put on one zero, their energies agreed within 0.13 meV per atom in nine of ten, but about one magnetic run in fifty ended in another state."}, "notes": ["The moments are spins alone, and a site's is that within a sphere whose radius is about 0.4 of its atom's shortest bond.", "The values with spin–orbit coupling rest on a further run, with no atom moved and the spins started along c. All the others leave it out.", "In our tests on oxides, the gap in r²SCAN with a U missed measured ones by 0.5 eV on average, and was about as often too wide as too narrow.", "With a U, an order of the d orbitals can distort a crystal far more than it really does."], "caution": "Some of these results are doubtful; see the notes after them.", "structure": {"cell": {"a": 4.97, "b": 8.792, "c": 8.843, "beta": 92.13}, "sites": [["Mn", "4a", 0, 0, 0], ["Cr", "4e", 0, 0.3464, 0.25], ["Te", "4e", 0, 0.679, 0.25], ["O", "8f", 0.1616, 0.4867, 0.8696], ["O", "8f", 0.1741, 0.1627, 0.8718], ["O", "8f", 0.1867, 0.1862, 0.3654]], "relaxed_in": "r²SCAN+U (U = 1.7 eV on Mn and 1 eV on Cr)", "starting_structure": "a calculated one from the Alexandria database"}, "values": {"magnetic_order": "ferromagnetic", "kind_of_order_is_decided_in_this_method": false, "net_moment_μB_per_formula_unit": 7.0, "magnetisation_T": 0.85, "site_moments_μB": {"Mn": 3.63, "Cr": 2.33}, "with_spin_orbit": {"sizes_of_spin_moments_μB": {"Mn": 3.63, "Cr": 2.33}, "net_spin_moment_μB_per_formula_unit": 7.0}, "without_it_on_the_same_k_points": {"sizes_of_spin_moments_μB": {"Mn": 3.63, "Cr": 2.33}, "net_spin_moment_μB_per_formula_unit": 7.0}, "list_of_orders_from_another_structure_or_filling": [{"order": "parallel spins", "energy_meV_per_magnetic_atom": 0}, {"order": "spins opposed in half of the Cr–Mn pairs at 3.66 Å and all of the Cr–Cr pairs at 5.33 Å", "energy_meV_per_magnetic_atom": 44}, {"order": "spins opposed in 1/3 of the Cr–Mn pairs at 3.66 Å and 1/3 of the Cr–Cr pairs at 5.33 Å", "energy_meV_per_magnetic_atom": 46}, {"order": "Cr opposed to Mn (spins opposed in all of the Cr–Mn pairs at 3.66 Å and none of the Cr–Cr pairs at 5.33 Å)", "energy_meV_per_magnetic_atom": 84}]}, "ground_state": {"method": "r²SCAN+U", "program": "dft", "energy_above_hull_meV_per_atom": 78}, "notes_on_the_results": {"notes": ["By their coarse meshes of k-points, the list's energies can be several meV off.", "The runs in the list of orders had another structure, spin state or filling of the orbitals than the ground state, so their energies don't measure the coupling of its spins.", "The crystal's relaxation began in space group P-31c with 18 atoms in the primitive cell, and didn't keep that symmetry.", "The magnetic order is undecided, since the lowest states are too close to rank with confidence. One of them has opposed spins and no net moment, and the values are for another.", "This is the lowest state found from ten collinear starts. The list's distances and energies, per Mn or Cr atom, are from rougher runs with fewer k-points, on the structure to which parallel spins first relaxed. With the two compared states relaxed and with the full k-points, the best other state (spins opposed in 1/3 of the Cr–Mn pairs at 3.66 Å and 2/3 of Cr–Cr at 5.33 Å) lies 0.1 meV per Mn or Cr atom higher. The gap depends on the order: in r²SCAN+U and on the same k-points, another state, with opposed spins and no net moment, has a gap that is 0.14 eV wider. The list leaves out further states, from +47 up.", "Parallel spins gain 36 meV per Mn or Cr atom by a distortion that changes the crystal's symmetry, to which an opposed order led, and the comparison allows for that.", "The electrons with a U may settle in several states, and this is the lowest that a search found in this cell. The orbitals with a U have less symmetry than the starting structure, and the atoms were free to follow."]}}